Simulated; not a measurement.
{"material": "Cmcm LaRh(010) on P2₁/c MoO₂(010)", "family": "joints between two conductors", "design": {"substrate": "MoO2", "film": "LaRh", "fit": 1}, "method": "One abrupt interface between two stoichiometric slabs in vacuum, at 0 K, with the film strained to the substrate. Indices are on the axes of each space group's standard setting. Each crystal was relaxed beforehand in r²SCAN+rVV10 in VASP. The learned potential PET-MAD ranked its faces and endings, and with D3 chose the arrangement, and but for magnetic metals and some other magnets set the film's thinning and inner displacements and each slab's far face, which DFT holds as they are. r²SCAN+rVV10 in our DFT code (PAW, 480 eV, dipole correction) relaxed up to 6 Å on each side of the interface, and the same atoms of each slab alone, for up to three pairs of endings. The values are those of the pair with the highest work of separation less the cost of its two cuts, which is the potential's less what the bare slabs gain in DFT.", "check_against_measurements": {"summary": "The works were compared with published values for 30 pairs. The 6 pairs of solid elements, whose values rest on estimated surface energies, were 0.27 J/m² off (root mean square), but the 24 of a metal on a carbide, nitride or boride, mostly measured as liquid drops and then raised by 28% (the median by which the solid metals' calculated surface energies exceed their liquids' measured surface tensions), were 1.3 J/m² too high on average, and their differences hardly beat predicting none (1.15 against 1.26 J/m²). The work functions of 41 faces, nearly all of elements, were 0.31 eV off, and 0.11 eV too low on average. Works between other compounds, and the distance, are unchecked. About a fifth of the library was added after this comparison: most of its magnets, ordered alloys and semimetals, every crystal of over 24 atoms, and those with Pr, Nd or a noble gas.", "properties": {"work of separation": {"bar": "missed, with an error in a change of 1.18 J/m², against a bar of 0.45 and 1.44 for predicting no change", "least_change_taken_as_resolved": "1.45 J/m²"}, "contact potential": {"bar": "missed, with an error in a change of 0.41 eV, against a bar of 0.30 and 0.82 for predicting no change", "least_change_taken_as_resolved": "0.45 eV"}}}, "warnings": ["MoO₂ is taken to have no magnetic order, and so has no spin here, whether or not r²SCAN would give it a moment.", "Nothing tests how far the two crystals would react in time, or whether this interface could be grown. Other faces, endings or oxygen contents can give very different values."], "caution": "Some of these results are doubtful; see the notes after them.", "substrate": {"formula": "MoO2", "space_group": "P2_1/c", "lattice_lengths_A": [5.534, 4.865, 5.636], "face": "(010)", "cells_in_the_ending": 1, "outer_planes_before_relaxing": "O₂, Mo₂ at 1.1 Å, O₂ at 2.1 Å, O₂ at 2.5 Å", "on_the_relaxed_bare_face": "each element's outermost atom lies at a depth of 0.0 Å for O and 1.3 Å for Mo", "bare_work_function_eV": 6.11}, "film": {"formula": "LaRh", "space_group": "Cmcm", "lattice_lengths_A": [3.966, 11.513, 4.098], "face": "(010)", "cells_in_the_ending": 1, "outer_planes_before_relaxing": "La, Rh at 0.6 Å, Rh at 2.6 Å", "on_the_relaxed_bare_face": "each element's outermost atom lies at a depth of 0.0 Å for La and 0.7 Å for Rh", "note": "The lattice lengths are the unstrained crystal's, and the bare levels the strained film's.", "bare_work_function_eV": 2.81}, "fit": "5 cells of LaRh(010) on 3 of MoO₂(010), with [101] along [001], in 80.9 Å² and 130 atoms; the film is strained by +1.3% and −1.8% in the plane and +0.6% along its normal", "values": {"work_of_separation_J_per_m2": 1.84, "shortest_distance_across_A": 2.1, "contact_potential_eV": -3.31}, "standard_errors": {}, "definitions": {"work_of_separation_J_per_m2": "The energy to part the interface into two relaxed slabs, with the film still strained.", "shortest_distance_across_A": "The shortest distance between an atom of the substrate and one of the film.", "contact_potential_eV": "The film's work function less the substrate's, on the bare faces that join."}, "search": ["the learned potential PET-MAD, with D3's dispersion, relaxed 32 placings, and has a work of separation of 1.81 J/m² for this one", "MoO₂ ends, before relaxing and in one cell of its face, in O₂, Mo₂ at 1.1 Å, O₂ at 2.1 Å, O₂ at 2.5 Å", "LaRh ends, before relaxing and in one cell of its face, in La, Rh at 0.6 Å, Rh at 2.6 Å"], "other_endings": [], "bonding": "shortest distance across 2.10 Å (Rh–O, the film's atom first); contacts within 1.17 times their covalent radii and 0.7 Å of both atoms' shortest: Rh–O 2.5 per nm² at 2.10–2.15 Å, La–O 13.6 per nm² at 2.21–3.17 Å, Rh–Mo 1.2 per nm² at 2.73 Å, La–Mo 2.5 per nm² at 3.16–3.17 Å", "structure": {"cell_A": [[2.835, 4.871, 0.0], [-13.766, 4.871, 0.0], [0.0, 0.0, 35.84]], "symbols": "O O Mo Mo O O O O Mo Mo O O O O Mo Mo O O O O Mo Mo O O O O Mo Mo O O O O Mo Mo O O O O Mo Mo O O O O Mo Mo O O O O Mo Mo O O O O Mo Mo O O O O Mo Mo O O O O Mo Mo O O O O Mo Mo O O O O Mo Mo O O O O Mo Mo O O La Rh Rh La La Rh Rh La La Rh Rh La La Rh Rh La La Rh Rh La La Rh Rh La La Rh Rh La La Rh Rh La La Rh Rh La La Rh Rh La", "substrate_atoms": 90, "positions_from_the_learned_potential_A": [[-8.07, 4.88, 6.59], [-9.09, 7.57, 6.88], [-3.33, 5.97, 7.94], [-10.2, 8.64, 8.03], [-5.0, 6.81, 8.8], [-9.24, 4.24, 8.87], [-7.78, 6.7, 9.26], [-11.87, 4.43, 9.33], [-6.17, 6.25, 10.35], [-7.48, 8.35, 10.41], [-4.6, 5.31, 11.29], [-5.85, 7.91, 11.41], [-7.28, 5.46, 11.71], [-8.72, 7.75, 11.8], [-3.37, 5.91, 12.75], [-10.26, 8.7, 12.83], [-4.92, 6.85, 13.76], [-9.21, 4.26, 13.86], [-7.8, 6.7, 14.2], [-11.88, 4.41, 14.31], [-6.15, 6.28, 15.19], [-7.47, 8.36, 15.29], [-4.58, 5.28, 16.23], [-5.82, 7.89, 16.34], [-7.19, 5.53, 16.74], [-8.67, 7.81, 16.86], [-3.37, 5.82, 17.56], [-10.4, 8.75, 17.73], [-4.47, 6.94, 18.82], [-9.4, 4.24, 18.68], [-13.6, 4.88, 6.59], [-0.85, 2.7, 6.88], [-8.86, 5.97, 7.94], [-1.97, 3.77, 8.03], [-10.53, 6.81, 8.8], [1.83, 4.24, 8.87], [0.45, 1.83, 9.26], [-0.8, 4.43, 9.33], [-11.71, 6.25, 10.35], [0.75, 3.48, 10.41], [-10.13, 5.31, 11.29], [-11.38, 7.91, 11.41], [-12.81, 5.46, 11.71], [-0.49, 2.87, 11.8], [-8.9, 5.91, 12.75], [-2.03, 3.83, 12.83], [-10.45, 6.85, 13.73], [1.85, 4.27, 13.8], [0.46, 1.81, 14.16], [-0.79, 4.44, 14.23], [-11.64, 6.27, 15.16], [0.79, 3.47, 15.18], [-10.07, 5.34, 16.19], [-11.33, 7.96, 16.19], [-12.74, 5.57, 16.74], [-0.45, 2.93, 16.63], [-8.93, 5.96, 17.64], [-2.03, 3.76, 17.56], [-10.49, 6.91, 18.54], [1.49, 4.23, 18.41], [-2.54, 4.88, 6.59], [-6.39, 2.7, 6.88], [-0.63, 1.09, 7.94], [-7.5, 3.77, 8.03], [-2.3, 1.94, 8.8], [-3.71, 4.24, 8.87], [-5.08, 1.83, 9.26], [-6.33, 4.43, 9.33], [-3.47, 1.38, 10.35], [-4.78, 3.48, 10.41], [0.94, 5.31, 11.29], [-3.15, 3.04, 11.41], [-1.74, 5.46, 11.71], [-6.03, 2.87, 11.8], [-0.67, 1.04, 12.75], [-7.56, 3.83, 12.83], [-2.21, 2.0, 13.75], [-3.67, 4.27, 13.87], [-5.11, 1.83, 14.16], [-6.35, 4.42, 14.3], [-3.45, 1.4, 15.12], [-4.8, 3.46, 15.25], [0.95, 5.34, 16.1], [-3.21, 2.96, 16.35], [-1.7, 5.45, 16.62], [-5.96, 2.89, 16.85], [-0.73, 1.08, 17.45], [-7.6, 3.87, 17.71], [-1.5, 2.19, 18.87], [-3.64, 4.26, 18.82], [-3.42, 1.43, 29.25], [-5.89, 2.89, 28.67], [-1.46, 1.92, 26.65], [-3.94, 3.38, 26.12], [-1.52, 1.81, 23.72], [-3.86, 3.39, 23.26], [-3.85, 1.39, 21.36], [-5.65, 3.15, 20.3], [-4.47, 5.33, 29.25], [-6.94, 6.78, 28.67], [-2.51, 5.81, 26.65], [-4.99, 7.28, 26.12], [-2.54, 5.95, 23.77], [-7.94, 3.31, 22.5], [-4.39, 5.72, 21.89], [-6.54, 6.99, 20.01], [-8.36, 4.36, 29.25], [-10.83, 5.81, 28.67], [-6.4, 4.84, 26.65], [-8.88, 6.3, 26.12], [-6.39, 5.09, 23.54], [-8.84, 6.34, 22.59], [-8.15, 4.92, 20.29], [-11.23, 5.38, 20.1], [-9.41, 8.25, 29.25], [1.89, 4.84, 28.67], [-10.29, 3.87, 26.65], [-12.76, 5.33, 26.12], [-10.26, 3.85, 23.46], [-9.79, 9.28, 22.51], [-9.54, 7.77, 20.24], [1.57, 4.84, 20.52], [0.47, 2.41, 29.25], [-2.0, 3.86, 28.67], [-11.34, 7.76, 26.65], [-0.05, 4.36, 26.12], [-11.36, 7.51, 23.55], [-0.14, 4.36, 23.21], [0.43, 2.04, 21.86], [-2.19, 3.77, 20.71]], "relaxed_positions_A": [[-8.07, 4.88, 6.59], [-9.09, 7.57, 6.88], [-3.33, 5.97, 7.94], [-10.2, 8.64, 8.03], [-5.0, 6.81, 8.8], [-9.24, 4.24, 8.87], [-7.78, 6.7, 9.26], [-11.87, 4.43, 9.33], [-6.17, 6.25, 10.35], [-7.48, 8.35, 10.41], [-4.6, 5.31, 11.29], [-5.85, 7.91, 11.41], [-7.28, 5.46, 11.71], [-8.72, 7.75, 11.8], [-3.37, 5.91, 12.75], [-10.26, 8.7, 12.83], [-4.92, 6.85, 13.74], [-9.22, 4.26, 13.84], [-7.79, 6.69, 14.2], [-11.88, 4.41, 14.31], [-6.14, 6.27, 15.18], [-7.46, 8.34, 15.27], [-4.58, 5.3, 16.22], [-5.77, 7.89, 16.28], [-7.2, 5.54, 16.74], [-8.64, 7.83, 16.83], [-3.37, 5.82, 17.59], [-10.38, 8.76, 17.7], [-4.6, 6.93, 18.76], [-9.43, 4.3, 18.68], [-13.6, 4.88, 6.59], [-0.85, 2.7, 6.88], [-8.86, 5.97, 7.94], [-1.97, 3.77, 8.03], [-10.53, 6.81, 8.8], [1.83, 4.24, 8.87], [0.45, 1.83, 9.26], [-0.8, 4.43, 9.33], [-11.71, 6.25, 10.35], [0.75, 3.48, 10.41], [-10.13, 5.31, 11.29], [-11.38, 7.91, 11.41], [-12.81, 5.46, 11.71], [-0.49, 2.87, 11.8], [-8.9, 5.91, 12.75], [-2.03, 3.83, 12.83], [-10.45, 6.85, 13.72], [1.84, 4.27, 13.8], [0.46, 1.81, 14.17], [-0.79, 4.43, 14.24], [-11.66, 6.28, 15.17], [0.79, 3.47, 15.2], [-10.07, 5.35, 16.14], [-11.28, 7.97, 16.16], [-12.72, 5.58, 16.74], [-0.43, 2.95, 16.65], [-8.95, 5.95, 17.58], [-2.01, 3.81, 17.59], [-10.52, 6.88, 18.44], [1.53, 4.2, 18.43], [-2.54, 4.88, 6.59], [-6.39, 2.7, 6.88], [-0.63, 1.09, 7.94], [-7.5, 3.77, 8.03], [-2.3, 1.94, 8.8], [-3.71, 4.24, 8.87], [-5.08, 1.83, 9.26], [-6.33, 4.43, 9.33], [-3.47, 1.38, 10.35], [-4.78, 3.48, 10.41], [0.94, 5.31, 11.29], [-3.15, 3.04, 11.41], [-1.74, 5.46, 11.71], [-6.03, 2.87, 11.8], [-0.67, 1.04, 12.75], [-7.56, 3.83, 12.83], [-2.21, 1.99, 13.74], [-3.67, 4.26, 13.87], [-5.11, 1.84, 14.17], [-6.35, 4.4, 14.31], [-3.45, 1.4, 15.14], [-4.79, 3.46, 15.28], [0.98, 5.35, 16.11], [-3.17, 2.96, 16.36], [-1.73, 5.44, 16.58], [-5.92, 2.89, 16.9], [-0.71, 1.08, 17.47], [-7.65, 3.9, 17.7], [-1.44, 2.2, 18.91], [-3.66, 4.25, 18.84], [-3.46, 1.56, 29.46], [-5.93, 3.02, 28.88], [-1.5, 2.05, 26.86], [-3.98, 3.51, 26.33], [-1.64, 1.91, 23.86], [-3.97, 3.49, 23.22], [-3.97, 1.46, 21.29], [-5.61, 3.27, 20.03], [-4.51, 5.46, 29.46], [-6.98, 6.91, 28.88], [-2.55, 5.94, 26.86], [-5.03, 7.41, 26.33], [-2.61, 6.05, 23.81], [-7.93, 3.34, 22.49], [-4.31, 5.82, 21.76], [-6.56, 7.09, 20.07], [-8.4, 4.49, 29.46], [-10.87, 5.94, 28.88], [-6.44, 4.97, 26.86], [-8.92, 6.43, 26.33], [-6.38, 5.15, 23.54], [-8.84, 6.37, 22.52], [-8.27, 4.95, 20.31], [-11.29, 5.6, 20.2], [-9.45, 8.38, 29.46], [1.85, 4.96, 28.88], [-10.33, 4.0, 26.86], [-12.81, 5.46, 26.33], [-10.23, 4.02, 23.6], [-9.71, 9.11, 22.38], [-9.53, 7.8, 20.11], [1.53, 4.93, 20.52], [0.43, 2.54, 29.46], [-2.04, 3.99, 28.88], [-11.38, 7.89, 26.86], [-0.09, 4.48, 26.33], [-11.44, 7.72, 23.71], [-0.2, 4.46, 23.21], [0.39, 1.94, 22.16], [-2.17, 3.72, 20.76]], "largest_force_eV_per_A": 0.048}, "notes_on_the_results": {"warnings": ["The joined cell has rearranged, moving an atom of Rh in LaRh by 1.5 Å, and another search could end elsewhere.", "In the joined cell, through much of the slab of LaRh, some distances between neighbours have changed by about 0.8 Å beyond any strain, so it may no longer have the structure that is named."]}, "run_times": ["structure search with the learned potential PET-MAD and D3 (130 atoms): 335 s on 16 vCPUs (AMD EPYC).", "r²SCAN+rVV10 relaxation of a slab in our DFT code, 3 runs (40 to 130 atoms): 76 to 697 s each on 16 vCPUs (Intel Xeon).", "r²SCAN+rVV10 single point of a slab in our DFT code, 3 runs (40 to 130 atoms): 29 to 352 s each on 16 vCPUs (AMD EPYC, Intel Xeon)."]}